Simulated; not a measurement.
{"formula": "LaY2Ni4Ga2", "space_group": "C2/m", "property": "relaxed structure and formation energy", "method": {"name": "r²SCAN", "program": "dft", "known_error": "On alloys and other crystals with few anions or none in our tests, it missed measured formation enthalpies by 0.05 eV per atom and volumes by 1.5% on average. Its competing phases and elements may have used any of our builds. Put on one zero, their energies agreed within 0.13 meV per atom in nine of ten, but about one magnetic run in fifty ended in another state."}, "notes": ["A learned potential took the relaxation's first steps, and DFT finished it. No distortion of lower symmetry was looked for, except any that an order of spins or orbitals brings, so the crystal may be unstable against one.", "The hull is built from a list of measured and predicted phases of these elements, in the same method. Most of those were relaxed by a learned potential and then loosely by DFT, which in a few left the potential's cell as it was.", "In our tests the cohesive energies of 22 transition metals missed by 0.4 eV per atom on average, and a compound carries its elements' errors in proportion.", "The states at the Fermi level are averaged over about 0.1 eV.", "A label such as Ni1 counts that element's sites, in the structure's order.", "Our list of phases has no other structure of this formula, so none was compared."], "structure": {"cell": {"a": 9.94, "b": 4.155, "c": 8.054, "beta": 98.5}, "sites": [["La", "2a", 0, 0, 0], ["Y", "4i", 0.3745, 0, 0.615], ["Ni", "4i", 0.0853, 0, 0.6307], ["Ni", "4i", 0.2592, 0, 0.9126], ["Ga", "4i", 0.3207, 0, 0.2234]], "relaxed_in": "r²SCAN", "before_relaxation": {"source": "a calculated one from the Open Quantum Materials Database", "space_group": "C2/m", "cell": {"a": 9.958, "b": 4.167, "c": 8.14, "beta": 98.25}, "sites": [["La", "2a", 0, 0, 0], ["Y", "4i", 0.3738, 0, 0.6151], ["Ni", "4i", 0.0839, 0, 0.6304], ["Ni", "4i", 0.262, 0, 0.913], ["Ga", "4i", 0.3216, 0, 0.2233]]}}, "values": {"formation_energy_eV_per_atom": -0.542, "energy_above_hull_meV_per_atom": 8, "cohesive_energy_eV_per_atom": 4.59, "band_gap_eV": 0.0, "states_at_fermi_level_per_eV_per_atom": 0.67, "unenhanced_sommerfeld_coefficient_mJ_per_K2_per_mol_of_atoms": 1.58, "density_g_per_cm3": 6.97, "volume_Å3_per_atom": 18.28, "magnetic_order": "none", "dimensions_of_bonding": 3, "is_polar": false, "nearest_neighbours_Å": {"Ni–Ga": 2.43, "La–Ni": 2.77, "Y–Ni": 2.81}, "neighbours": {"La": "8 Ni (2 at 2.77, 4 at 3.17 and 2 at 3.21 Å, the nearest two 180° apart), 6 Ga at 3.42 Å and 4 Y at 3.79 Å", "Y": "6 Ni (1 at 2.81, 1 at 2.90 and 4 at 2.94 Å), 4 Ga (2 at 3.12 and 2 at 3.24 Å), 3 Y (1 at 3.32 and 2 at 3.54 Å) and 2 La at 3.79 Å", "Ni1": "2 Ga at 2.50 Å, 2 Ni at 2.50 and 2.64 Å, 5 Y (1 at 2.90 and 4 at 2.94 Å) and 1 La at 3.21 Å", "Ni2": "3 Ga (2 at 2.43 and 1 at 2.49 Å), 3 Ni (2 at 2.53 and 1 at 2.64 Å), 3 La (1 at 2.77 and 2 at 3.17 Å) and 1 Y at 2.81 Å", "Ga": "5 Ni (2 at 2.43, 1 at 2.49 and 2 at 2.50 Å), 4 Y (2 at 3.12 and 2 at 3.24 Å) and 3 La at 3.42 Å [icosahedron]"}, "lowest_mixture_of_other_formulas": [{"formula": "LaNiGa", "space_group": "P2_1/c", "share_of_atoms": 0.333, "formation_energy_eV_per_atom": -0.615, "structure_is_from": "the Materials Project"}, {"formula": "Y3Ni6Ga2", "space_group": "Im-3m", "share_of_atoms": 0.296, "formation_energy_eV_per_atom": -0.524, "structure_is_from": "the Materials Project"}, {"formula": "Y2Ni2Ga", "space_group": "Immm", "share_of_atoms": 0.287, "formation_energy_eV_per_atom": -0.554, "structure_is_from": "the Materials Project"}, {"formula": "Y15Ni32", "space_group": "F-43m", "share_of_atoms": 0.084, "formation_energy_eV_per_atom": -0.371, "structure_is_from": "the Materials Project"}], "energy_above_that_mixture_meV_per_atom": 8}, "notes_on_the_results": {"notes": ["The formation energy is relative to double hcp La, hcp Y (ferromagnetic in r²SCAN, unlike the real metal; the moments lower that metal by about 40 meV per Y atom), ferromagnetic fcc Ni and α-Ga.", "No lower state came from starting with parallel or opposed spins."]}, "run_times": {"relaxation_and_ground_state": ["The learned potential PET-OMat, first guess at the structure, which DFT may not use (9 atoms): 11 s on 4 vCPUs (AMD EPYC).", "r²SCAN single point, 3 runs (9 atoms): from 14 s (200 k-points, light settings) to 17 s (60 k-points, spin-polarised) on 4 vCPUs (AMD EPYC), summing to 47 s.", "r²SCAN single point, 9 runs: from 7 s (9 atoms, 200 k-points, spin-polarised, light settings) to 25 s (18 atoms, 100 k-points, spin-polarised, light settings) on 16 vCPUs (AMD EPYC), summing to 2.2 min.", "r²SCAN relaxation (9 atoms, 240 k-points, 6 steps): 16 s on 16 vCPUs (AMD EPYC).", "r²SCAN single point with band energies (9 atoms, 288 k-points, bands at 424 k-points): 17 s on 16 vCPUs (AMD EPYC).", "Together these used 48 vCPU-minutes."]}}